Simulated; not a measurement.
{"formula": "Nb2Al", "space_group": "P4_2/mnm", "property": "electric field gradients and quadrupole couplings", "method": {"name": "r²SCAN", "program": "dft", "known_error": "In our tests on 74 crystals, 83 quadrupole couplings of various elements lay typically 10% from the measured ones, and within 25% four times in five, though small ones can be far off."}, "notes": ["The gradients are for atoms at rest. Vzz is the tensor's principal value of largest size. A coupling is the size of eQVzz/h, for the isotope's tabulated quadrupole moment Q (Stone, IAEA, INDC(NDS)-0833, 2021). A site's number counts its element's sites in the structure's order."], "caution": "Some of these results are doubtful; see the notes after them.", "values": {"sites": {"Nb1": {"Vzz_1e21_V_per_m2": 3.38, "asymmetry": 0.65, "isotope": "93Nb", "quadrupole_coupling_size_MHz": 26.1, "highest_NQR_line_MHz": 4.2}, "Nb2": {"Vzz_1e21_V_per_m2": 9.62, "asymmetry": 0.23, "isotope": "93Nb", "quadrupole_coupling_size_MHz": 74.4, "highest_NQR_line_MHz": 12.3}, "Nb3": {"Vzz_1e21_V_per_m2": 12.5, "asymmetry": 0.5, "isotope": "93Nb", "quadrupole_coupling_size_MHz": 96.9, "highest_NQR_line_MHz": 15.8}, "Al1": {"Vzz_1e21_V_per_m2": 1.99, "asymmetry": 0.11, "Vzz_axis": "at right angles to c", "isotope": "27Al", "quadrupole_coupling_size_MHz": 7.05, "highest_NQR_line_MHz": 2.11}, "Al2": {"Vzz_1e21_V_per_m2": 0.79, "asymmetry": 0.2, "Vzz_axis": "at right angles to c", "isotope": "27Al", "quadrupole_coupling_size_MHz": 2.8, "highest_NQR_line_MHz": 0.834}}}, "structure": {"cell": {"a": 9.967, "c": 5.16}, "sites": [["Nb", "4f", 0.3961, 0.3961, 0], ["Nb", "8i", 0.1274, 0.4649, 0], ["Nb", "8j", 0.1814, 0.1814, 0.2529], ["Al", "2a", 0, 0, 0], ["Al", "8i", 0.067, 0.739, 0]], "relaxed_in": "r²SCAN", "starting_structure": "a calculated one from the Materials Project"}, "ground_state": {"method": "r²SCAN", "program": "dft", "energy_above_hull_meV_per_atom": 0, "magnetic_order": "none"}, "notes_on_the_results": {"notes": ["By Löwdin's projections, Al1's p orbital along the axis of Vzz holds 0.69 electrons, and the two across it 0.87 each on average; Al2's p orbital along the axis of Vzz holds 0.74 electrons, and the two across it 0.83 each on average. These counts move charge from anions to cations, so they compare only between sites with like neighbours, and to about 0.03 electron. So small an imbalance says little about the gradient.", "At Nb1, Nb2 and Nb3, a coarser mesh of k-points may change the gradient by up to a quarter, or by 0.04 × 10²¹ V/m² where it is small."]}, "run_times": {"this_property": ["r²SCAN single point with electric field gradients, 2 runs (30 atoms): 8 s (108 k-points) and 18 s (192 k-points) on 16 vCPUs.", "r²SCAN single point (30 atoms, 180 k-points): 17 s on 16 vCPUs (AMD EPYC).", "Together these used 11 vCPU-minutes."]}}